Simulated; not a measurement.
{"material": "NiAl(110) on Na₂O(110) (antifluorite structure)", "family": "metal films on ceramics with which they would react", "design": {"metal": "NiAl(110)", "substrate": "Na2O(110)"}, "interface": "NiAl(110) on Na₂O(110) (antifluorite structure)", "metal_structure": "caesium chloride", "model": "A clean film on a clean face, at 0 K. It is strained to a common cell with at least six of its atoms to a layer, and never to a smaller one or a multiple of that, even where the two lattices match, so it usually meets the face at many different sites. The work of adhesion is the work to part them, or twice the metal's surface energy if that is less. The contact angle follows from it by the Young–Dupré equation.", "method": "r²SCAN+rVV10 with PAW at 450 eV, in the DFT code. The learned potential PET-MAD searched for the face's reconstruction and the film's placing, and DFT relaxed the lowest that it found, with the ceramic's lower half held and the film's outer layers rigid. There is no dipole correction. Each material's crystal and surface energy, and an insulator's band edges, were calculated once beforehand, and aren't among this design's timed runs.", "check_against_measurements": {"summary": "This method failed its check. On 45 pairs that would react, changes in the work of adhesion were 1.3 J/m² from those of liquid drops, mostly read at second hand, where 0.45 was allowed and predicting none gives 0.94. Under half of the large changes had the right sign. The drops' works were divided by 0.78, for temperature. A real drop lies on the products of its reaction, while this film lies on the unreacted crystal. The angle was not scored, and the height and any barrier are unchecked.", "properties": {}}, "known_limit": "The work to part is the strained film's, while the metal's surface energy is the unstrained one. The contact angle, the cap on the work of adhesion and any interface energy therefore mix the two, and may be biased where the strain changes the film's area by over 5%, as it does in this cell. The size of that bias wasn't calculated.", "warnings": ["A barrier below about 1 eV may be no barrier at all, since r²SCAN's Fermi level stops near its own conduction edge, which lies up to 0.8 eV below HSE06's.", "The film is perfectly ordered, and none of its elements is let gather at a face. Its contact angle is only formal."], "caution": "Some of these results are doubtful; see the notes after them.", "work_of_adhesion_J_per_m2": 1.37, "work_to_part_J_per_m2": 1.37, "work_to_part_before_sides_relax_J_per_m2": 2.64, "work_to_part_by_PET_MAD_J_per_m2": 1.16, "given_back_as_sides_relax_J_per_m2": {"film": 0.58, "ceramic": 0.7}, "contact_angle_degrees": 108, "metal_surface_energy_J_per_m2": 2.0, "ceramic_surface_energy_mean_of_both_faces_J_per_m2": 0.77, "first_layer_above_highest_ceramic_atom_angstrom": 2.19, "first_layer_to_nearest_ceramic_atom": {"Al–Na": {"least_angstrom": 2.81, "mean_angstrom": 2.89, "film_atoms": 6, "film_atoms_near_the_least": 6, "near_means_within_angstrom": 0.35}, "Al–O": {"least_angstrom": 1.8, "mean_angstrom": 2.77, "film_atoms": 6, "film_atoms_near_the_least": 3, "near_means_within_angstrom": 0.35}, "Ni–Na": {"least_angstrom": 2.8, "mean_angstrom": 3.01, "film_atoms": 6, "film_atoms_near_the_least": 4, "near_means_within_angstrom": 0.35}, "Ni–O": {"least_angstrom": 3.37, "mean_angstrom": 3.54, "film_atoms": 6, "film_atoms_near_the_least": 6, "near_means_within_angstrom": 0.35}}, "in_the_top_angstrom_of_a_cell_of_the_bare_face": "2 Na and 1 O", "area_angstrom2": 63.7, "film_principal_strains": [-0.0414, -0.0414], "angle_as_laid_between_film_shortest_in_plane_bond_and_face_shortest_repeat_degrees": 35.3, "k_mesh": [4, 3, 1], "electron_barrier_with_HSE06_edges_eV": 0.21, "ceramic_HSE06_gap_on_its_mesh_eV": 3.55, "barrier_range_over_the_middle_atoms_eV": 0.96, "barrier_definition": "The bulk's HSE06 conduction edge, lined up on the electrostatic potential at the slab's middle atoms, less the slab's r²SCAN+rVV10 Fermi level. The range is the span of those atoms' line-ups. That span is between single sites of a thin, relaxed slab, and isn't the mean's error. In 173 test designs the innermost atoms alone moved the mean by at most about 0.25 eV.", "bulk_HSE06_and_r2SCAN_edges_seconds_on_16_CPUs": 11, "crystals": ["Na₂O is indexed in Fm-3m, with a = 5.478 Å, as DFT relaxed it. It started from the Crystallography Open Database's entry 1010876, which PET-MAD relaxed first.", "NiAl is indexed in Pm-3m, with a = 2.857 Å, as DFT relaxed it. It started from the Crystallography Open Database's entry 9008802, which PET-MAD relaxed first."], "structure_relaxed_by_PET_MAD": {"cell_angstrom": [[3.873, 5.478, 0.0], [-7.747, 5.478, 0.0], [0.0, 0.0, 28.003]], "elements": ["Na", "Na", "Na", "Na", "Na", "Na", "O", "O", "O", "Na", "Na", "Na", "O", "O", "O", "Na", "Na", "Na", "Na", "Na", "Na", "Na", "Na", "Na", "O", "O", "O", "Na", "Na", "Na", "Na", "Na", "Na", "O", "O", "O", "Na", "Na", "Na", "Na", "Na", "Na", "O", "O", "O", "Al", "Al", "Al", "Al", "Al", "Al", "Ni", "Ni", "Ni", "Ni", "Ni", "Ni", "Al", "Al", "Al", "Al", "Al", "Al", "Ni", "Ni", "Ni", "Ni", "Ni", "Ni", "Al", "Al", "Al", "Al", "Al", "Al", "Ni", "Ni", "Ni", "Ni", "Ni", "Ni", "Al", "Al", "Al", "Al", "Al", "Al", "Ni", "Ni", "Ni", "Ni", "Ni", "Ni"], "positions_angstrom": [[-5.808, 4.205, 5.503], [1.939, 4.205, 5.503], [-1.935, 4.205, 5.503], [-1.938, 6.732, 5.5], [-5.811, 6.732, 5.5], [1.936, 6.732, 5.5], [-3.873, 5.47, 5.656], [-3.873, 10.947, 5.656], [-0.0, 5.47, 5.656], [-3.874, 6.842, 7.475], [-0.0, 1.364, 7.475], [-0.0, 6.842, 7.475], [-1.938, 8.212, 7.404], [-5.812, 8.212, 7.404], [-1.938, 2.734, 7.404], [-3.871, 9.575, 7.477], [0.003, 4.097, 7.477], [-3.871, 4.097, 7.477], [-1.937, 9.586, 9.41], [1.937, 4.108, 9.41], [-1.937, 4.108, 9.41], [-1.937, 6.847, 9.41], [-5.81, 6.847, 9.41], [-1.937, 1.37, 9.41], [-3.873, 5.478, 9.41], [0.0, 0.0, 9.41], [-0.0, 5.478, 9.41], [-3.89, 6.946, 11.189], [0.179, 1.429, 11.367], [-0.033, 6.888, 11.206], [-3.943, 9.63, 11.275], [0.036, 4.131, 11.367], [-3.95, 3.946, 11.541], [-2.032, 8.149, 11.38], [1.994, 2.783, 11.3], [-1.899, 2.694, 11.39], [-6.587, 3.818, 13.569], [1.453, 3.058, 13.526], [-1.856, 3.803, 13.551], [-1.247, 6.985, 13.603], [-4.987, 5.861, 13.906], [1.993, 6.574, 13.048], [-4.221, 3.729, 13.824], [-3.588, 11.487, 13.514], [0.275, 5.196, 13.487], [3.752, 6.188, 15.251], [-0.288, 8.936, 15.579], [0.664, 5.271, 15.258], [-1.645, 12.696, 16.409], [-2.962, 8.079, 16.344], [2.195, 9.829, 16.419], [4.133, 8.488, 16.346], [0.273, 11.229, 16.46], [1.661, 7.376, 16.284], [2.778, 4.142, 16.331], [-2.276, 10.357, 16.46], [-0.978, 6.688, 16.435], [2.862, 8.039, 18.372], [-1.01, 10.801, 18.431], [0.301, 7.145, 18.353], [5.427, 8.999, 18.37], [-3.611, 9.908, 18.38], [1.573, 11.717, 18.429], [4.793, 6.701, 18.454], [0.911, 9.419, 18.446], [2.215, 5.777, 18.448], [-0.366, 13.102, 18.466], [-1.65, 8.521, 18.435], [3.508, 10.342, 18.445], [3.505, 6.239, 20.482], [-0.368, 8.978, 20.482], [0.923, 5.326, 20.482], [-1.66, 12.63, 20.482], [-2.951, 8.065, 20.482], [2.214, 9.891, 20.482], [4.15, 8.521, 20.482], [0.277, 11.26, 20.482], [1.568, 7.608, 20.482], [2.859, 3.956, 20.482], [-2.305, 10.347, 20.482], [-1.014, 6.695, 20.482], [2.859, 8.065, 22.503], [-1.014, 10.804, 22.503], [0.277, 7.152, 22.503], [5.442, 8.978, 22.503], [-3.596, 9.891, 22.503], [1.568, 11.717, 22.503], [4.796, 6.695, 22.503], [0.923, 9.434, 22.503], [2.214, 5.782, 22.503], [-0.368, 13.086, 22.503], [-1.66, 8.521, 22.503], [3.505, 10.347, 22.503]]}, "structure_relaxed_by_DFT": {"cell_angstrom": [[3.873, 5.478, 0.0], [-7.747, 5.478, 0.0], [0.0, 0.0, 28.003]], "elements": ["Na", "Na", "Na", "Na", "Na", "Na", "O", "O", "O", "Na", "Na", "Na", "O", "O", "O", "Na", "Na", "Na", "Na", "Na", "Na", "Na", "Na", "Na", "O", "O", "O", "Na", "Na", "Na", "Na", "Na", "Na", "O", "O", "O", "Na", "Na", "Na", "Na", "Na", "Na", "O", "O", "O", "Al", "Al", "Al", "Al", "Al", "Al", "Ni", "Ni", "Ni", "Ni", "Ni", "Ni", "Al", "Al", "Al", "Al", "Al", "Al", "Ni", "Ni", "Ni", "Ni", "Ni", "Ni", "Al", "Al", "Al", "Al", "Al", "Al", "Ni", "Ni", "Ni", "Ni", "Ni", "Ni", "Al", "Al", "Al", "Al", "Al", "Al", "Ni", "Ni", "Ni", "Ni", "Ni", "Ni"], "positions_angstrom": [[-5.808, 4.205, 5.503], [1.939, 4.205, 5.503], [-1.935, 4.205, 5.503], [-1.938, 6.732, 5.5], [-5.811, 6.732, 5.5], [1.936, 6.732, 5.5], [-3.873, 5.47, 5.656], [-3.873, 10.947, 5.656], [0.0, 5.47, 5.656], [-3.874, 6.842, 7.475], [-0.0, 1.364, 7.475], [-0.0, 6.842, 7.475], [-1.938, 8.212, 7.404], [-5.812, 8.212, 7.404], [-1.938, 2.734, 7.404], [-3.871, 9.575, 7.477], [0.003, 4.097, 7.477], [-3.871, 4.097, 7.477], [-1.937, 9.586, 9.41], [1.937, 4.108, 9.41], [-1.937, 4.108, 9.41], [-1.937, 6.847, 9.41], [-5.81, 6.847, 9.41], [-1.937, 1.37, 9.41], [-3.873, 5.478, 9.41], [0.0, 0.0, 9.41], [0.0, 5.478, 9.41], [-3.894, 6.949, 11.211], [0.168, 1.423, 11.382], [-0.024, 6.827, 11.291], [-3.958, 9.662, 11.334], [0.042, 4.108, 11.373], [-3.958, 3.911, 11.562], [-2.03, 8.155, 11.372], [1.991, 2.779, 11.28], [-1.899, 2.695, 11.38], [-6.574, 3.82, 13.604], [1.456, 3.051, 13.528], [-1.854, 3.878, 13.56], [-1.24, 7.015, 13.649], [-4.943, 5.851, 13.923], [1.986, 6.659, 13.144], [-4.2, 3.697, 13.837], [-3.58, 11.479, 13.476], [0.265, 5.212, 13.45], [3.786, 6.167, 15.242], [-0.277, 8.944, 15.622], [0.654, 5.254, 15.253], [-1.639, 12.691, 16.388], [-2.969, 8.08, 16.32], [2.198, 9.822, 16.409], [4.13, 8.474, 16.306], [0.285, 11.232, 16.438], [1.676, 7.361, 16.248], [2.772, 4.146, 16.285], [-2.264, 10.349, 16.439], [-0.974, 6.684, 16.415], [2.858, 8.043, 18.331], [-1.01, 10.808, 18.397], [0.31, 7.15, 18.309], [5.429, 8.997, 18.318], [-3.614, 9.904, 18.338], [1.58, 11.721, 18.394], [4.783, 6.698, 18.425], [0.908, 9.426, 18.42], [2.215, 5.777, 18.446], [-0.362, 13.099, 18.436], [-1.639, 8.527, 18.396], [3.516, 10.346, 18.42], [3.505, 6.245, 20.448], [-0.369, 8.984, 20.448], [0.922, 5.332, 20.448], [-1.66, 12.636, 20.448], [-2.951, 8.071, 20.448], [2.214, 9.897, 20.448], [4.15, 8.528, 20.448], [0.277, 11.266, 20.448], [1.568, 7.614, 20.448], [2.859, 3.963, 20.448], [-2.306, 10.354, 20.448], [-1.014, 6.702, 20.448], [2.859, 8.071, 22.468], [-1.014, 10.81, 22.468], [0.277, 7.158, 22.468], [5.441, 8.984, 22.468], [-3.597, 9.897, 22.468], [1.568, 11.723, 22.468], [4.796, 6.702, 22.468], [0.922, 9.44, 22.468], [2.214, 5.788, 22.468], [-0.369, 13.092, 22.468], [-1.66, 8.528, 22.468], [3.505, 10.353, 22.468]]}, "notes_on_the_results": {"warnings": ["The first layer has been pulled out of shape. For 2 of its 6 Al, the nearest atom of the film's other layers is 3.35 to 3.38 Å away, against 2.44 Å as it was laid. Parting the film just behind that layer wasn't calculated.", "The ceramic's top, from which the height is taken, is at its highest Na, and 0.60 Å above the bare face's. Of the atoms in its outer 1 Å, 5 of 6 Na have risen by 0.21 to 0.60 Å, 3 of 3 O have risen by 0.28 to 0.67 Å and 1 of 6 Na has sunk by 0.17 Å.", "Relaxed from where they part, the two sides would give 1.50 J/m². The work to part is less, since a side lies lower when it's relaxed as it was first made.", "By PET-MAD's energies of known phases, these two would react, by 0.21 eV an atom. This is their contact before any new phase has grown."]}, "run_times": ["search of a film's placings with PET-MAD (93 atoms): 140 s on 16 vCPUs (AMD EPYC).", "r²SCAN+rVV10 relaxation of a slab, 6 runs (45 to 93 atoms): 48 to 891 s each on 16 vCPUs (AMD EPYC, Intel Xeon).", "r²SCAN+rVV10 levels of a slab (93 atoms): 96 s on 16 vCPUs (Intel Xeon)."]}